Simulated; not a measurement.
{"formula": "LaY", "space_group": "Pmmn", "property": "relaxed structure and formation energy", "method": {"name": "r²SCAN", "program": "dft", "known_error": "On alloys and other crystals with few anions or none in our tests, it missed measured formation enthalpies by 0.05 eV per atom and volumes by 1.5% on average. Its competing phases and elements may have used any of our builds. Put on one zero, their energies agreed within 0.13 meV per atom in nine of ten, but about one magnetic run in fifty ended in another state."}, "notes": ["A learned potential took the relaxation's first steps, and DFT finished it. No distortion of lower symmetry was looked for, except any that an order of spins or orbitals brings, so the crystal may be unstable against one.", "The hull is built from a list of measured and predicted phases of these elements, in the same method. Most of those were relaxed by a learned potential and then loosely by DFT, which in a few left the potential's cell as it was.", "In our tests the cohesive energies of 22 transition metals missed by 0.4 eV per atom on average, and a compound carries its elements' errors in proportion.", "The states at the Fermi level are averaged over about 0.1 eV.", "The formation energy is relative to double hcp La and hcp Y (ferromagnetic in r²SCAN, unlike the real metal; the moments lower that metal by about 40 meV per Y atom)."], "caution": "Some of these results are doubtful; see the notes after them.", "structure": {"origin_choice": 2, "cell": {"a": 3.723, "b": 5.948, "c": 6.464}, "sites": [["La", "2a", 0.25, 0.25, 0.0832], ["Y", "2b", 0.25, 0.75, 0.4195]], "relaxed_in": "r²SCAN", "before_relaxation": {"source": "a calculated one from the Alexandria database", "space_group": "Pmmn", "origin_choice": 2, "cell": {"a": 3.694, "b": 5.919, "c": 6.339}, "sites": [["La", "2a", 0.25, 0.25, 0.0796], ["Y", "2b", 0.25, 0.75, 0.4165]]}}, "values": {"formation_energy_eV_per_atom": 0.033, "energy_above_hull_meV_per_atom": 33, "cohesive_energy_eV_per_atom": 3.99, "band_gap_eV": 0.0, "states_at_fermi_level_per_eV_per_atom": 1.3, "unenhanced_sommerfeld_coefficient_mJ_per_K2_per_mol_of_atoms": 3.08, "density_g_per_cm3": 5.29, "volume_Å3_per_atom": 35.79, "magnetic_order": "antiferromagnetic", "kind_of_order_is_decided_in_this_method": true, "net_moment_μB_per_formula_unit": 0.0, "dimensions_of_bonding": 3, "is_polar": false, "nearest_neighbours_Å": {"Y–Y": 3.66, "La–La": 3.67}, "neighbours": {"La": "6 La (4 at 3.67 and 2 at 3.72 Å) and 6 Y (2 at 3.68, 2 at 3.71 and 2 at 3.74 Å) [anticuboctahedron]", "Y": "6 Y (4 at 3.66 and 2 at 3.72 Å) and 6 La (2 at 3.68, 2 at 3.71 and 2 at 3.74 Å) [anticuboctahedron]"}, "lowest_mixture_of_other_formulas": [{"formula": "La", "share_of_atoms": 0.5}, {"formula": "Y", "share_of_atoms": 0.5}], "energy_above_that_mixture_meV_per_atom": 33}, "measured": ["Measured on LaY (phase not stated): band gap 0 eV (a metal, no gap)."], "notes_on_the_results": {"notes": ["Another structure of this formula, one from the Materials Project in space group R3m, lies 31 meV per atom below the crystal. That structure has a formation energy of 0.002 eV per atom and 35.7 Å³ per atom, and is listed with 6 atoms in its primitive cell. On its own mesh of k-points, that structure's gap is zero in r²SCAN.", "DFT often gives a metal weak moments that the real one lacks, so this one's may not be real."]}, "run_times": {"relaxation_and_ground_state": ["The learned potential PET-MAD, first guess at the structure, which DFT may not use (4 atoms): 10 s on 4 vCPUs (AMD EPYC).", "r²SCAN single point, 15 runs: from 10 s (4 atoms, 224 k-points, light settings) to 84 s (8 atoms, 120 k-points, spin-polarised, light settings) on 4 vCPUs (Intel Xeon), summing to 8.9 min.", "r²SCAN single point (8 atoms, 5×5×5 k-mesh, spin-polarised, light settings): 13 s on 16 vCPUs (Intel Xeon).", "r²SCAN relaxation, 4 runs (spin-polarised): from 22 s (4 atoms, 280 k-points, 6 steps) to 1.9 min (4 atoms, 1,456 k-points, 5 steps) on 16 vCPUs, summing to 5.5 min.", "r²SCAN single point with band energies (8 atoms, 756 k-points, bands at 180 k-points, spin-polarised): 45 s on 16 vCPUs (AMD EPYC).", "Together these used 2.3 vCPU-hours."]}}